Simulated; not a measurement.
{"formula": "PdSb2O6", "space_group": "P-31m", "property": "infrared spectrum", "method": {"name": "r²SCAN, from the harmonic vibrations at Γ and the Born charges, with those charges from Berry phases, and with the electronic permittivity in HSE06", "program": "dft", "known_error": "In our tests of r²SCAN on 200 measured infrared and Raman lines of 41 crystals, half of the frequencies were within 1.6% and nine in ten within 7%, soft ones worst, but no intensity was compared with a measurement; none of those tests was on a magnet."}, "notes": ["In our tests HSE06's electronic permittivity was 5% below the measured one in MnO, and 7 to 25% below PBEsol+U's in four oxides.", "By symmetry, the optical modes are 2A1g + 4Eg, seen in Raman spectra alone; 3A2u + 4Eu, seen in infrared spectra alone; and A1u + 2A2g, seen in neither.", "Only a few kinds of bond are examined in naming a mode's motion, so it may also stretch others.", "The lines are at their harmonic, transverse frequencies. Stability away from Γ wasn't calculated. Intensities are areas, averaged over directions and for a mole of the formula as it's written. A relative one has the largest as 100, and is null where symmetry forbids the line. Brackets give the direction of the field that is absorbed. Only the main shares of the kinetic energy are given.", "The values leave out spin–orbit coupling.", "The remaining notes are on the crystal's structure and ground state.", "r²SCAN can choose the wrong magnetic order, or give one to a crystal that really has none."], "caution": "The crystal's structure or ground state is in some doubt; see the notes after the results.", "values": {"infrared_active_lines": 7, "strongest_line_cm-1": 521, "its_intensity_km_per_mol": 2602, "total_intensity_km_per_mol": 6050, "highest_polar_longitudinal_frequency_cm-1": 695, "lines": [{"frequency_cm-1": 123, "symmetry": "A2g", "relative_intensity": null, "raman_active": false, "kinetic_energy": "Sb 94%"}, {"frequency_cm-1": 150, "symmetry": "A2u (∥ c)", "relative_intensity": 4, "raman_active": false, "kinetic_energy": "Pd 70%, O 20%"}, {"frequency_cm-1": 168, "symmetry": "Eu (⊥ c)", "relative_intensity": 2, "raman_active": false, "kinetic_energy": "Pd 75%, Sb 21%"}, {"frequency_cm-1": 257, "symmetry": "Eg", "relative_intensity": null, "raman_active": true, "kinetic_energy": "O 80%, Sb 20%"}, {"frequency_cm-1": 275, "symmetry": "A2u (∥ c)", "relative_intensity": 0, "raman_active": false, "kinetic_energy": "O 82%"}, {"frequency_cm-1": 315, "symmetry": "Eu (⊥ c)", "relative_intensity": 36, "raman_active": false, "kinetic_energy": "O 90%"}, {"frequency_cm-1": 319, "symmetry": "Eg", "relative_intensity": null, "raman_active": true, "kinetic_energy": "Sb 75%, O 25%"}, {"frequency_cm-1": 362, "symmetry": "A1g", "relative_intensity": null, "raman_active": true, "kinetic_energy": "O 100%"}, {"frequency_cm-1": 521, "symmetry": "Eu (⊥ c)", "relative_intensity": 100, "raman_active": false, "kinetic_energy": "O 89%", "motion": "stretches Sb–O"}, {"frequency_cm-1": 530, "symmetry": "Eg", "relative_intensity": null, "raman_active": true, "kinetic_energy": "O 100%", "motion": "stretches Sb–O"}, {"frequency_cm-1": 535, "symmetry": "A2u (∥ c)", "relative_intensity": 56, "raman_active": false, "kinetic_energy": "O 77%, Sb 23%", "motion": "stretches Sb–O"}, {"frequency_cm-1": 562, "symmetry": "Eu (⊥ c)", "relative_intensity": 34, "raman_active": false, "kinetic_energy": "O 96%", "motion": "stretches Sb–O"}, {"frequency_cm-1": 585, "symmetry": "A2g", "relative_intensity": null, "raman_active": false, "kinetic_energy": "O 94%", "motion": "stretches Sb–O"}, {"frequency_cm-1": 645, "symmetry": "A1g", "relative_intensity": null, "raman_active": true, "kinetic_energy": "O 100%", "motion": "stretches Sb–O"}, {"frequency_cm-1": 654, "symmetry": "Eg", "relative_intensity": null, "raman_active": true, "kinetic_energy": "O 95%", "motion": "stretches Sb–O"}, {"frequency_cm-1": 662, "symmetry": "A1u", "relative_intensity": null, "raman_active": false, "kinetic_energy": "O 100%", "motion": "stretches Sb–O"}]}, "structure": {"cell": {"a": 5.254, "c": 4.631}, "sites": [["Pd", "1a", 0, 0, 0], ["Sb", "2d", "1/3", "2/3", 0.5], ["O", "6k", 0.3616, 0, 0.2691]], "relaxed_in": "r²SCAN", "starting_structure": "a calculated one, made by putting other elements into a structure from the Materials Project or the Crystallography Open Database and relaxing it with the learned potential PET-OMat"}, "ground_state": {"method": "r²SCAN", "program": "dft", "energy_above_hull_meV_per_atom": 15, "magnetic_order": "antiferromagnetic"}, "notes_on_the_results": {"notes": ["The Born charges, as means over directions and each element's atoms, are 2.58 for Pd, 4.69 for Sb and −1.99 for O. A line's dipole needn't follow from the mean Born charges, since their principal values run from −2.56 to −1.11 for O.", "The remaining notes are on the crystal's structure and ground state.", "The crystal lies 15 meV per atom above another structure of this formula, one built by analogy with a form of NiSb₂O₆, in space group P4_2/mnm.", "Without a U, the gap in r²SCAN of a compound with moments on an open d shell can be several times too narrow."]}, "run_times": {"this_property": ["r²SCAN finite-difference Γ-point phonons with their ground state (18 atoms, 75 k-points, spin-polarised): 1.8 min on 16 vCPUs (Intel Xeon).", "r²SCAN single point with Berry-phase polarisation (18 atoms, 144 k-points, spin-polarised): 14 s on 4 vCPUs (AMD EPYC).", "r²SCAN single point with Berry-phase polarisation, 6 runs (18 atoms, 144 k-points, spin-polarised): 27 to 37 s each on 16 vCPUs (Intel Xeon), summing to 3.3 min.", "HSE06 single point (18 atoms, 32 k-points, spin-polarised): 30 s on 16 vCPUs (Intel Xeon).", "HSE06 DFPT permittivity and Born charges with their ground state (18 atoms, 32 k-points, further k-points of its own for the field's response, spin-polarised): 4.0 min on 32 vCPUs (Intel Xeon).", "Together these used 3.7 vCPU-hours."]}}